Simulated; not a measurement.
{"material": "A free film of polar orthorhombic (Pca2₁) HfO2 with (100) faces, 6 layers of cations thick, at +1.5% biaxial strain, bare", "series": ["A free film of polar orthorhombic (Pca2₁) HfO2 with (100) faces, 6 layers of cations thick, bare. What changes is the strain.", "A free film of HfO2 with faces that come from the fluorite cube's {100}, 6 layers of cations thick, at +1.5% biaxial strain, bare. What changes is the phase and its face.", "A free film of a compound in the phase polar orthorhombic (Pca2₁) with (100) faces, 6 layers of cations thick, at +1.5% biaxial strain, bare. What changes is the compound."], "method": "Plane-wave PAW DFT in VASP 6.6.1, with static nuclei and a 600 eV cutoff, on a neutral periodic film of Hf12O24 with 14 Å of vacuum and a dipole correction. It was cut from the crystal's r²SCAN+rVV10 structure (indexed on a cell of 5.225, 5.015 and 5.038 Å at 90.0°, 90.0° and 90.0°), with a face of 5.090 × 5.114 Å at 90.0°. Energies are on a 2×2 k-mesh that is shifted off Γ. Levels are on a 2×2 one with Γ, which can miss a band's edge, and so are HSE06's energies, as differences from r²SCAN+rVV10's. One-shot HSE06 is HSE06's energy and levels on r²SCAN+rVV10's orbitals, without self-consistency. There is no vibrational energy, substrate or electrode. The learned potential PET-MAD, with an electrostatic term of ours, relaxed 157 arrangements of a face on 1 cut between the layers of cations, with the inside held, and then 18 whole films. It also relaxed 20 starts made from the forms that like films take at another thickness or strain, in a smaller cell or in a like compound. With steps from PET-MAD, r²SCAN+rVV10 relaxed 5 structures, and this is the lowest that keeps the phase. The others ended +0.00, +0.08, -0.59 and +1.06 eV from it. One that only DFT keeps may have little or no barrier against leaving its phase. No larger cell was searched, and no other phase unless this film or a like one fell into it. Every atom was free, with no symmetry. The other functionals' values are single points on that structure and on its crystal's. By our own marks, a film keeps its phase if at most a twentieth of its middle layers' bonds break, as few are new, and as vectors they lie within 0.35 Å of the crystal's on average. A bond that moves by over 1.2 Å counts as broken.", "known_errors": ["r²SCAN+rVV10's bare surface energies, as means over Wulff shapes, against 17 measured on oxides, nearly all by calorimetry on powders: 28% off on average (our mark is 25%), and 7 are too large in size; the changes between them are 79% off (mark 50%), and 37 of 49 go the right way. This missed our marks. The measurements disagree too: monoclinic ZrO2 has 3.45 J/m² by its heat of solution (Radha et al., 2009), and 1.93 by that of adsorbing water (Drazin and Castro, 2015).", "r²SCAN+rVV10's shifts of the outer atoms, against 18 from diffraction on TiO2, Al2O3, MgO and ZnO: 64% off on average (our mark is 40%), and 12 are too large in size; 16 of 18 have the right sign. This missed our marks.", "The crystals' ionisation energies in HSE06, one-shot or self-consistent, against 9 from photoemission on oxides and GaN: 7% off on average (our mark is 10%), and 3 are too large in size; the changes between them are 71% off (mark 50%), and 24 of 27 go the right way. This missed our marks.", "A search with twice the effort, from another seed, found a lower form, by over 0.02 J/m², in 0 of 40 bare films that keep their phase. The largest gain was 0.00 J/m², or 0% of their mean surface energy.", "The records give the forms so found, but a film with no such start may have missed as much.", "In PBEsol, Quantum ESPRESSO's energies for each area differ from VASP's by 1.1% on average, in 82 of our bare films.", "On average over the 348 of our bare HfO2 films that had both, one-shot HSE06 differs from self-consistent HSE06 by 0.3% in the energy for each area, +0.05 eV (+0.6%) in the ionisation energy and +0.13 eV (+2.5%) in the gap.", "Another code, our DFT code, with its own PAW files, puts the polar, antipolar and tetragonal crystals' r²SCAN+rVV10 energies over the monoclinic's within 2.1 meV per cation of VASP's, and within 3.5%."], "doubts": ["Some of these results are doubtful; see the notes after them."], "thickness_at_the_crystal's_density_nm": 1.55, "r²SCAN+rVV10_phase": "Of the 42 bonds that its middle has as cut, it has broken 0, and it has made 0 new. As vectors they lie 0.11 Å from the crystal's. The coordination there is 6.5. So it keeps its phase. It is only metastable, as another film that was found lies 0.59 eV a cell (49 meV per cation) lower in r²SCAN+rVV10, at the same lattice. Of the 42 bonds that that one's middle has as cut, it has broken 3, and it has made 3 new. As vectors they lie 0.59 Å from the crystal's. The coordination there is 6.5. So it has left its phase, as it was cut. Of the compound's crystals that we calculated, each turned and strained to fit, the nearest to its middle is monoclinic (P2₁/c), with the atoms a root-mean-square 0.16 Å off, and the next is non-polar orthorhombic (Pbcn), at 0.34 Å. That is no close fit.", "energies": {"about": "The film's energy over that of its crystal under the same strain, for the area of its two faces, so it's their mean.", "surface_energy_J_per_m2": {"r²SCAN+rVV10": 1.965, "r²SCAN": 1.688, "PBEsol": 1.622, "LDA": 1.896, "one-shot HSE06": 1.523, "HSE06": 1.518, "spread_as_percent_of_the_main_value": 23}, "the_compound's_usual_phase": "monoclinic (P2₁/c)", "the_film's_energy_over_that_phase's_crystal_meV_per_cation": {"r²SCAN+rVV10": 598.3, "r²SCAN": 533.3, "PBEsol": 518.6, "LDA": 602.7, "one-shot HSE06": 503.2, "HSE06": 502.4}, "its_own_crystal's_part_of_that_meV_per_cation": {"r²SCAN+rVV10": 66.2, "r²SCAN": 76.3, "PBEsol": 79.5, "LDA": 89.3, "one-shot HSE06": 90.9, "HSE06": 91.4}}, "r²SCAN+rVV10_stress": {"about": "The film's stress beyond its crystal's, as the mean of its two faces. It's positive where a face would shrink, and x is along the cell's first axis.", "surface_stress_N_per_m": {"xx": 1.39, "yy": 1.19, "xy": -6.03}, "the_crystal's_own_GPa": {"xx": 6.83, "yy": 7.06, "xy": 0.01}}, "r²SCAN+rVV10_polarisation": {"cations'_mean_shift_against_the_anions_along_x_y_and_the_normal_A": {"in_the_crystal": [0.0, -0.276, 0.0], "in_the_film's_middle": [0.01, -0.234, 0.0]}, "about_that_shift": "The film's is the crystal's, plus the mean change in each middle cation's offset from the centre of the 8 anions that are its nearest in the unstrained crystal.", "that_shift_in_the_middle_along_the_crystal's_as_percent_of_it": 85}, "levels_eV": {"the_top's_vacuum_over_the_bottom's": {"r²SCAN+rVV10": 0.0, "r²SCAN": 0.0, "PBEsol": 0.0, "LDA": 0.0, "HSE06": 0.0}, "about_the_edges": "Against the vacuum beside each face. The film's own edges are its last filled and first empty levels, wherever in the film they lie. The crystal's edges are those of the bulk, placed by the mean potential at the middle layers' cations, so they leave out surface states and confinement.", "the_film's_own_edges": {"r²SCAN+rVV10": {"top": {"ionisation_energy": 7.5, "electron_affinity": 3.29}, "bottom": {"ionisation_energy": 7.5, "electron_affinity": 3.28}, "gap": 4.22}, "one-shot HSE06": {"top": {"ionisation_energy": 8.27, "electron_affinity": 2.8}, "bottom": {"ionisation_energy": 8.27, "electron_affinity": 2.8}, "gap": 5.47}, "HSE06": {"top": {"ionisation_energy": 8.22, "electron_affinity": 2.88}, "bottom": {"ionisation_energy": 8.22, "electron_affinity": 2.88}, "gap": 5.35}}, "the_crystal's_edges": {"r²SCAN+rVV10": {"top": {"ionisation_energy": 7.94, "electron_affinity": 3.09}, "bottom": {"ionisation_energy": 7.94, "electron_affinity": 3.09}, "gap": 4.85}, "one-shot HSE06": {"top": {"ionisation_energy": 8.7, "electron_affinity": 2.59}, "bottom": {"ionisation_energy": 8.7, "electron_affinity": 2.59}, "gap": 6.11}, "HSE06": {"top": {"ionisation_energy": 8.69, "electron_affinity": 2.68}, "bottom": {"ionisation_energy": 8.69, "electron_affinity": 2.68}, "gap": 6.01}}}, "r²SCAN+rVV10_structure": {"about": "Coordinations are Hoppe's effective ones, with their weighted bond lengths. An anion's charge is Bader's, with its hydrogens'. A face's anions are those down to 1.2 Å under its outer layer of cations.", "space_group_within_0.05_A": "Pc", "its_cut_leaves_two_like_faces": true, "the_crystal": {"coordination": 6.8, "bond_A": 2.143, "bader_charge_e": 2.67, "anions": ["4 O on 3 cations at 2.11 Å, -1.33 e", "4 O on 4 cations at 2.19 Å, -1.34 e"]}, "layers_of_cations_from_the_top": {"coordination": [4.9, 6.1, 6.5, 6.5, 6.1, 4.9], "bond_A": [2.057, 2.118, 2.132, 2.133, 2.118, 2.057], "bader_charge_e": [2.59, 2.66, 2.67, 2.67, 2.66, 2.59]}, "spacings_between_them_A": [2.622, 2.614, 2.605, 2.614, 2.622], "their_changes_from_the_crystal's_percent": [1.4, 1.1, 0.8, 1.1, 1.4], "each_face's_anions_and_any_foreign_ones_inside": {"top": ["2 O on 2 cations at 2.02 Å, -1.27 e", "1 O on 3 cations at 2.09 Å, -1.31 e", "1 O on 4 cations at 2.24 Å, -1.34 e"], "bottom": ["2 O on 2 cations at 2.02 Å, -1.27 e", "1 O on 3 cations at 2.09 Å, -1.31 e", "1 O on 4 cations at 2.24 Å, -1.34 e"]}, "cell_A": [[5.09, 0.0, 0.0], [0.0, 5.114, 0.0], [0.0, 0.0, 29.1]], "fractional_positions": {"O": "0.4960 0.9913 0.7591; 0.0072 0.5221 0.7526; 0.9596 0.0625 0.6980; 0.4852 0.4953 0.6912; 0.4779 0.0012 0.6710; 0.9526 0.5799 0.6606; 0.0559 0.0956 0.6085; 0.5259 0.5058 0.5970; 0.5295 0.0084 0.5833; 0.0575 0.6004 0.5699; 0.9387 0.1029 0.5195; 0.4679 0.5101 0.5058; 0.4678 0.0101 0.4942; 0.9387 0.6029 0.4805; 0.0574 0.1005 0.4301; 0.5294 0.5085 0.4167; 0.5258 0.0059 0.4030; 0.0558 0.5957 0.3915; 0.9523 0.0801 0.3394; 0.4777 0.5014 0.3291; 0.4848 0.9955 0.3088; 0.9593 0.5627 0.3021; 0.0066 0.0223 0.2474; 0.4955 0.4914 0.2409", "Hf": "0.2603 0.2427 0.7275; 0.7461 0.7572 0.7219; 0.7366 0.2541 0.6398; 0.2569 0.7600 0.6294; 0.2635 0.2577 0.5501; 0.7359 0.7598 0.5395; 0.7359 0.2598 0.4605; 0.2634 0.7578 0.4500; 0.2568 0.2600 0.3706; 0.7364 0.7542 0.3602; 0.7457 0.2574 0.2781; 0.2599 0.7429 0.2725"}}, "notes_on_the_results": {"doubts": ["Any faces with which it leaves its phase are passed over, so its faces needn't be those that it has at other thicknesses.", "No barrier towards the lower film was calculated, so this one may only rest on a shoulder on the way there."]}, "run_times": ["a crystal's r²SCAN+rVV10 relaxation in VASP, with steps from PET-MAD, 6 runs (12 atoms): 264 to 519 s each on 8 vCPUs (AMD EPYC).", "a crystal's r²SCAN+rVV10 relaxation in VASP, with steps from PET-MAD, 4 runs (12 to 24 atoms): 255 to 482 s each on 16 vCPUs (AMD EPYC, Intel Xeon).", "a search of the faces with the learned potential PET-MAD, 2 runs (36 atoms): 184 to 342 s each on 16 vCPUs (AMD EPYC).", "a film's r²SCAN+rVV10 relaxation in VASP, with steps from PET-MAD, 6 runs (36 atoms): 340 to 2,227 s each on 16 vCPUs (AMD EPYC, Intel Xeon).", "relaxations with the learned potential PET-MAD, 2 runs (36 atoms): 56 to 57 s each on 8 vCPUs (AMD EPYC, Intel Xeon).", "a film's single points in VASP, in r²SCAN+rVV10, r²SCAN, PBEsol and the LDA, with Bader's charges by critic2 (36 atoms): 538 s on 16 vCPUs (Intel Xeon).", "a film's one-shot HSE06 single point in VASP, after one in r²SCAN+rVV10 (36 atoms): 224 s on 16 vCPUs (Intel Xeon).", "a film's HSE06 single point in VASP, after one in r²SCAN+rVV10 (36 atoms): 1,609 s on 32 vCPUs (AMD EPYC).", "a crystal's single points in VASP, in r²SCAN+rVV10, r²SCAN, PBEsol and the LDA, with Bader's charges by critic2, 3 runs (12 atoms): 171 to 257 s each on 8 vCPUs (AMD EPYC).", "a crystal's one-shot HSE06 single point in VASP, after one in r²SCAN+rVV10, 4 runs (12 atoms): 95 to 135 s each on 8 vCPUs (AMD EPYC).", "a crystal's HSE06 single point in VASP, after one in r²SCAN+rVV10, 2 runs (12 atoms): 544 to 596 s each on 16 vCPUs (AMD EPYC).", "a crystal's HSE06 single point in VASP, after one in r²SCAN+rVV10, 2 runs (12 atoms): 583 to 599 s each on 32 vCPUs (AMD EPYC).", "a crystal's single points in VASP, in r²SCAN+rVV10, r²SCAN, PBEsol and the LDA, with Bader's charges by critic2 (12 atoms): 176 s on 16 vCPUs (AMD EPYC)."]}